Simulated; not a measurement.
{"formula": "Pr2BC", "space_group": "C2/m", "property": "Raman spectrum", "method": {"name": "harmonic modes at Γ, from force constants by displacements in r²SCAN+rVV10", "program": "Our DFT code, with our own scripts for the modes and their symmetries", "known_error": "In our tests on 8 metals, half of 23 measured Raman lines were met within 2.1%, but three were 13 to 15% off."}, "notes": ["Only a few kinds of bond are examined in naming a mode's motion, so it may also stretch others.", "The lines' areas aren't calculated.", "The k-points can move a metal's low modes far: in our tests a denser mesh raised one by half in one metal, and made a large imaginary one real in another.", "Our tests of these vibrations against measurement had no crystal with a partly filled 4f shell in the core.", "The remaining notes are on the crystal's structure and ground state.", "Pr is calculated as trivalent, with its 4f electrons held in the core, so their moment and levels are left out. Its PAW file is pslibrary's, regenerated with an added f projector that was set by agreement with VASP."], "caution": "Some of these results are doubtful; see the notes after them.", "structure": {"cell": {"a": 13.451, "b": 3.703, "c": 9.593, "beta": 131.32}, "sites": [["Pr", "4i", 0.0589, 0, 0.3586], ["Pr", "4i", 0.2913, 0, 0.8787], ["B", "4i", 0.4264, 0, 0.3926], ["C", "4i", 0.3736, 0, 0.1982]], "relaxed_in": "r²SCAN+rVV10", "starting_structure": "a calculated one from the Materials Project"}, "values": {"lines_allowed_by_symmetry": 12, "strongest_line_cm-1": null, "strongest_line_percent_of_area": null, "strongest_line_efficiency_1e-9_per_cm_per_sr": null, "total_efficiency_1e-9_per_cm_per_sr": null, "lines": [{"frequency_cm-1": 81, "symmetry": "Bg", "kinetic_energy_and_motion": "Pr 96%"}, {"frequency_cm-1": 97, "symmetry": "Ag", "kinetic_energy_and_motion": "Pr 99%"}, {"frequency_cm-1": 98, "symmetry": "Ag", "kinetic_energy_and_motion": "Pr 98%"}, {"frequency_cm-1": 106, "symmetry": "Bg", "kinetic_energy_and_motion": "Pr 99%"}, {"frequency_cm-1": 125, "symmetry": "Ag", "kinetic_energy_and_motion": "Pr 100%"}, {"frequency_cm-1": 157, "symmetry": "Ag", "kinetic_energy_and_motion": "Pr 100%"}, {"frequency_cm-1": 359, "symmetry": "Bg", "kinetic_energy_and_motion": "C 89%; turns B₂C₂ groups"}, {"frequency_cm-1": 360, "symmetry": "Ag", "kinetic_energy_and_motion": "C 76%, B 20%; turns B₂C₂ groups"}, {"frequency_cm-1": 431, "symmetry": "Bg", "kinetic_energy_and_motion": "B 90%; turns B₂C₂ groups"}, {"frequency_cm-1": 509, "symmetry": "Ag", "kinetic_energy_and_motion": "B 64%, C 35%; bends B₂C₂ groups"}, {"frequency_cm-1": 688, "symmetry": "Ag", "kinetic_energy_and_motion": "C 57%, B 42%; stretches B–B"}, {"frequency_cm-1": 1160, "symmetry": "Ag", "kinetic_energy_and_motion": "B 72%, C 28%; stretches B–C"}], "optical_modes_by_where_symmetry_allows_them": {"Raman": "8Ag + 4Bg", "infrared": "3Au + 6Bu"}}, "ground_state": {"method": "r²SCAN+rVV10", "program": "our DFT code", "energy_above_hull_meV_per_atom": 0, "magnetic_order_without_4f_moments": "none"}, "notes_on_the_results": {"notes": ["In r²SCAN+rVV10 the crystal has no gap, so any laser would be in resonance.", "A separate calculation of its harmonic spectrum, by frozen waves, found no imaginary mode at its own wavevectors."]}, "run_times": {"this_property": ["Our DFT code, r²SCAN+rVV10 finite-difference Γ-point phonons with their ground state (8 atoms, 540 k-points): 7.4 min on 16 vCPUs (Intel Xeon)."]}}